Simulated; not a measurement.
{"formula": "GeV4S8", "space_group": "F-43m", "property": "magnetic ordering temperature, exchange couplings and magnons", "method": {"name": "r²SCAN linear response, with a classical Monte Carlo", "program": "The DFT code and UppASD 6.0.2"}, "notes": ["These values belong to the calculated collinear order, which may well not be the real one, and another order would have others.", "The spins are turned slightly, with all the electrons free to relax, and the energy is mapped on E = −Σ J e·e over pairs of unit vectors, so a positive J favours parallel spins.", "The model leaves out anisotropy, which can hold a collinear order against a small gain.", "The Curie–Weiss temperature is much rougher than an ordering temperature, and can have the wrong sign where couplings compete.", "A coupling's neighbours are the number of such pairs that an atom of its first site has, on average.", "With the same couplings, quantum spins S would have mean-field and Curie–Weiss temperatures (S + 1)/S times as large as these classical ones.", "The remaining notes are on the crystal's structure and ground state.", "r²SCAN can choose the wrong magnetic order, or give one to a crystal that really has none."], "caution": "Some of these results are doubtful; see the notes after them.", "values": {"neel_temperature_K": null, "mean_field_temperature_K": null, "curie_weiss_temperature_K": 317, "model_keeps_the_order": false, "magnon_bandwidth_meV": null, "mean_spins_with_what_they_induce_μB": {"V": 1.56}, "chief_couplings": [{"pair": "V–V", "distance_Å": 2.98, "neighbours": 1, "spins": "parallel", "J_meV": 91.0}, {"pair": "V–V", "distance_Å": 2.98, "neighbours": 2, "spins": "opposed", "J_meV": -12.1}, {"pair": "V–V", "distance_Å": 3.95, "neighbours": 2, "spins": "parallel", "J_meV": 2.8}, {"pair": "V–V", "distance_Å": 3.95, "neighbours": 1, "spins": "parallel", "J_meV": -0.1}, {"pair": "V–V", "distance_Å": 6.02, "neighbours": 4, "spins": "parallel", "J_meV": 1.8}, {"pair": "V–V", "distance_Å": 6.02, "neighbours": 4, "spins": "opposed", "J_meV": 0.8}, {"pair": "V–V", "distance_Å": 6.02, "neighbours": 4, "spins": "opposed", "J_meV": -0.3}, {"pair": "V–V", "distance_Å": 6.93, "neighbours": 6, "spins": "67% opposed", "J_meV": -0.47}, {"pair": "V–V", "distance_Å": 6.93, "neighbours": 2, "spins": "parallel", "J_meV": -0.25}, {"pair": "V–V", "distance_Å": 6.93, "neighbours": 4, "spins": "opposed", "J_meV": 0.11}, {"pair": "V–V", "distance_Å": 8.8, "neighbours": 4, "spins": "parallel", "J_meV": 1.2}, {"pair": "V–V", "distance_Å": 8.8, "neighbours": 8, "spins": "opposed", "J_meV": 0.4}]}, "measured": ["The measured Weiss temperature is −73 K, fitted from 250 to 400 K, from the magnetic susceptibility, on a single crystal (Widmann et al., arXiv:1610.05244, 2016).", "Another published value of the Weiss temperature is −44 K, fitted from 40 to 300 K, from the magnetic susceptibility, on a polycrystal (Warren et al., arXiv:1701.05539, 2017).", "A measured Weiss temperature is the intercept of a fit, and depends on the range that is fitted and on the crystal field as well as on the exchange.", "Measured: Curie-Weiss temperature -73 K (fitted from 250 to 400 K, from the magnetic susceptibility, on a single crystal)."], "structure": {"cell": {"a": 9.794}, "sites": [["Ge", "4a", 0, 0, 0], ["V", "16e", 0.3925, 0.3925, 0.3925], ["S", "16e", 0.134, 0.134, 0.134], ["S", "16e", 0.6261, 0.6261, 0.6261]], "relaxed_in": "r²SCAN", "starting_structure": "a calculated one from the Materials Project"}, "ground_state": {"method": "r²SCAN", "program": "dft", "energy_above_hull_meV_per_atom": 4, "magnetic_order": "antiferromagnetic", "kind_of_order_is_decided_in_this_method": false}, "notes_on_the_results": {"notes": ["In this calculation it is an insulator, with a gap of 0.17 eV. That is judged on a k-mesh, between whose points so narrow a gap may close.", "All of one atom's couplings add up to: V +123 meV. In such a sum each counts as positive where it favours this order. The model fades them out between 7 and 14 Å, and each sum is of the faded ones, though the chief couplings are given whole. Pairs that the crystal's symmetry relates have different couplings in this order, which no Heisenberg model on a rigid lattice would give. One cause may be that the order strains the cell, so that the pairs' lengths differ from those listed by up to 0.07 Å. The couplings are therefore averaged for all but the magnons, and then add up to: V −24.6 meV. In the model, parallel spins lie 53 meV per spin below this order, with the structure held.", "Cooled in UppASD, the model ends in another collinear order, 53 meV per spin below this order. In that state the V–V pairs at 2.98 Å that are opposed in this order have a mean cosine of +1.00, and the V–V pairs at 6.02 Å that are opposed in this order have a mean cosine of +1.00.", "In a classical Monte Carlo (UppASD) the cooled state orders at 142 K, against 317 K in mean field. Since that state isn't the collinear order that was calculated, neither of its temperatures is given as a value. Couplings from small turns may not hold so far from the calculated order, so they suggest only that turning some spins would lower it.", "The response is on a k-mesh of 64 points, with a smearing of 0.05 eV. The DFT code warned that this smearing is too wide for a gap on that mesh, so the couplings may be far from those at 0 K.", "The remaining notes are on the crystal's structure and ground state.", "The magnetic order is undecided, since the states that were compared may fill their orbitals differently.", "In its magnetic order, a distortion strains the crystal by up to 0.9% and shifts atoms by up to 0.03 Å, which is averaged out in the structure that is given.", "Calculated moments can open a gap as narrow as this crystal's in one that is really a metal, as r²SCAN's do in TaSe₂, though a real gap may also be wider."]}, "run_times": {"this_property": ["r²SCAN single point (26 atoms, 36 k-points, spin-polarised, light settings): 38 s on 4 vCPUs (AMD EPYC).", "r²SCAN single point with exchange couplings (26 atoms, 64 k-points, spin-polarised): 4.0 min on 16 vCPUs (Intel Xeon).", "UppASD, classical Heisenberg Monte Carlo temperature scan with the model's ground state and spin waves (8 spins and 816 couplings per cell, supercells of some thousands of spins): 2.6 min on 2 vCPUs (AMD EPYC).", "Together these used 71 vCPU-minutes."]}}